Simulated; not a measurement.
{"formula": "In2GeTe", "space_group": "I-42d", "property": "Pockels effect", "method": {"name": "r²SCAN perturbation theory for χ⁽²⁾, the Raman tensors and the Born charges, and r²SCAN+rVV10 finite displacements for the vibrations at Γ, in a clamped cell at 0 K and at low optical frequency", "program": "The DFT code, with our own scripts for combining those by Veithen, Gonze and Ghosez's formula", "known_error": "The error of these figures isn't known, since our tests against measurement counted no such run."}, "notes": ["If spin–orbit coupling, which this response leaves out, makes the real gap narrower than r²SCAN's is without it, the electrons' response is probably larger, and if it closes or inverts the gap these values don't hold.", "The remaining notes are on the crystal's structure and ground state.", "The ground state's two gaps alone don't show whether spin–orbit coupling has inverted the bands.", "With spin–orbit coupling a gap in r²SCAN+rVV10 is usually too narrow, unless the bands are inverted, so it needn't be nearer the real one than the gap without."], "caution": "Some of these results are doubtful; see the notes after them.", "values": {"largest_r_pm_per_V": null, "largest_n3r_pm_per_V": null, "largest_n3r_over_the_permittivity_along_the_field_pm_per_V": null}, "structure": {"cell": {"a": 6.358, "c": 12.747}, "sites": [["In", "8d", 0.206, 0.25, 0.125], ["Ge", "4a", 0, 0, 0], ["Te", "4b", 0, 0, 0.5]], "relaxed_in": "r²SCAN+rVV10", "starting_structure": "a calculated one from the Alexandria database"}, "ground_state": {"method": "r²SCAN+rVV10", "program": "dft", "energy_above_hull_meV_per_atom": 6, "magnetic_order": "none"}, "notes_on_the_results": {"notes": ["This run failed a check, so its figures are only in these notes, as calculated, and aren't given as values. In r²SCAN+rVV10 the gap is only 0.24 eV, under our limit of 0.3 eV, below which a response of third order may be far off. In r²SCAN+rVV10 the least direct gap is only 0.24 eV, under our limit of 0.7 eV, below which a response of third order depends strongly on the gap, and may not be converged. In r²SCAN+rVV10 the least direct gap is only 0.24 eV, under our limit of 0.3 eV, below which the response to a field may not be converged.", "The electrons' response keeps r²SCAN's own gap, which is about 0.3 eV on its k-mesh, though a mesh can miss the band edges. The cell is clamped, as above its acoustic resonances, so the part that a piezoelectric strain adds is left out.", "r in pm/V, with its electrons' and its ions' parts in brackets, and x, y and z along a, b and c: r₄₁ = +8.29 (+9.63, −1.34), r₆₃ = +7.83 (+9.38, −1.56), and symmetry gives the rest.", "The largest coefficient for any polarisation of the light and direction of the field is 9.41 pm/V, for light polarised at θ = 53° from z and φ = 45° from x, and a field at θ = 58° from z and φ = 45° from x. The clamped permittivity along that field is 17.7.", "Of that coefficient, taken as positive, the electrons give +11.0 pm/V and the ions −1.62. The ions' largest parts come from the vibrations at 198 cm⁻¹ (−0.47 pm/V, with its kinetic energy 76% on Ge and 23% on In), 236 cm⁻¹ (−0.39 pm/V, with 62% on Ge and 38% on In) and 247 cm⁻¹ (−0.34 pm/V, with 63% on Ge and 37% on In).", "The electrons' refractive index n at low frequency is 3.793 for light polarised across c and 3.744 along it. A field E changes the refractive index n by −n³rE/2.", "The product n³r reaches 506 pm/V, for about the same light and field as r.", "The ratio of n³r to the clamped permittivity along the field reaches 28.6 pm/V, for about the same light and field as r.", "The remaining notes are on the crystal's structure and ground state.", "In r²SCAN+rVV10, a gap as narrow as this crystal's is often half the real one, or less."]}, "run_times": {"this_property": ["r²SCAN DFPT Raman tensors and χ⁽²⁾ with their ground state (8 atoms, 4×4×4 k-mesh, 7×7×7 k-mesh for the density and further k-points of its own for the field's response): 18 min on 16 vCPUs (AMD EPYC).", "r²SCAN+rVV10 finite-difference Γ-point phonons with their ground state (8 atoms, 147 k-points): 67 s on 16 vCPUs (AMD EPYC).", "r²SCAN DFPT permittivity and Born charges with their ground state (8 atoms, 147 k-points, 8×8×8 k-mesh for the density and further k-points of its own for the field's response): 67 s on 16 vCPUs (Intel Xeon).", "Together these used 5.4 vCPU-hours."]}}